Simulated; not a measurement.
{"title": "Co-reactant's ligand exchange, on α-cristobalite SiO₂(101) with 4.9 single silanols per nm²: first ZrI₄ binds at O–H and loses I as HI; and in this step H₂O replaces the grafted group's I with OH, releasing HI", "sort": "co-reactant's ligand exchange", "process": "Steps of this sort occur in a co-reactant's half-cycle of atomic layer deposition. These molecules and this surface are one of many combinations that were calculated for comparison, and need not be a working process.", "equation": "O–ZrI₃* + H₂O → O–ZrI₂(OH)* + HI", "notation": "A star marks what is bound to the surface. The atoms before a grafted atom count the surface's hydrogens that its ligands have taken, and it may be bonded to more.", "surface": "α-cristobalite SiO₂(101) with 4.9 single silanols per nm², carrying the product of O–H* + ZrI₄ → O–ZrI₃* + HI. Its Zr atom is bonded to one O and one OH of the face's own", "molecules": ["ZrI₄, zirconium tetraiodide", "H₂O, water", "HI, hydrogen iodide"], "series": [{"series": "on several surfaces: first ZrI₄ binds at X–H and loses I as HI; and in this step H₂O replaces the grafted group's I with OH, releasing HI", "what_changes": "the surface", "here": "α-cristobalite SiO₂(101) with 4.9 single silanols per nm²"}, {"series": "on α-cristobalite SiO₂(101) with 4.9 single silanols per nm²: first MI₄ binds at O–H and loses I as HI; and in this step H₂O replaces the grafted group's I with OH, releasing HI", "what_changes": "the central atom M", "here": "Zr"}, {"series": "on α-cristobalite SiO₂(101) with 4.9 single silanols per nm²: first ZrL₄ binds at O–H and loses L as HL; and in this step H₂O replaces the grafted group's L with OH, releasing HL", "what_changes": "the ligand L", "here": "I"}, {"series": "on α-cristobalite SiO₂(101) with 4.9 single silanols per nm²: first ZrI₄ binds at O–H and loses I as HI; and in this step HY replaces the grafted group's I with Y, releasing HI", "what_changes": "the molecule HY", "here": "H₂O"}, {"series": "on α-cristobalite SiO₂(101) with 4.9 single silanols per nm²: first ZrI₄ binds at O–H and loses I as HI; and in this step H₂O replaces the grafted group's I with OH, releasing HI, with or without a helper, whose own adsorption counts in energies from the gas", "what_changes": "the helping molecule", "here": "none"}], "method": {"slab": "The slab was cut from the bulk crystal, with two sheets of tetrahedra. Its lowest layers are held at the bulk's places, and their cut bonds are capped with H. Its top was annealed with the learned potential PET-MAD-S 1.6, and r²SCAN+rVV10 then chose among several forms. The cell has r²SCAN+rVV10's own lattice constants. For this record DFT relaxed all but the 40 held atoms of the slab's 115 (ZrSi₃₂H₁₅O₆₄I₃), in a periodic cell of 12.86 by 12.86 Å at 99° (1.63 nm²) that is 25 Å high. Any DFT that went into making the slab beforehand, as for its lattice constants, was done in our DFT code, another plane-wave PAW code.", "dft": "Plane-wave PAW DFT in VASP 6.6.1, with a cutoff of 500 eV, the Γ point alone, Gaussian smearing of 0.01 eV and a dipole correction. Each gas is one molecule in a box, at the same cutoff. The PAW datasets are VASP's H_GW, I, O_GW_new, Si and Zr_sv_GW, whose projectors are applied in real space on slabs. Structures were converged on r²SCAN+rVV10's own forces, to 0.03 eV/Å unless a doubt says otherwise, by our optimiser, in which a learned potential only chooses the next point. Each energy is then a single point from a fresh start, with its total moment held at a whole number. Where a closed shell on a slab had orbitals that polarise easily, or a narrow gap, a start with opposed moments was tried too, and a triplet if that won, if the gap was narrow or, in r²SCAN+rVV10, if one atom had filled and empty levels close together. A molecule with a small gap was tried at other total moments. Other methods began from r²SCAN+rVV10's moments, and on a slab kept an open shell's total. The lowest state is given, and that search can miss a lower one. The values in HSE06-D3(BJ), rev-vdW-DF2 and RPBE are such single points on r²SCAN+rVV10's structures, and not those methods' own minima or saddles. RPBE has no dispersion term, so can put a state that dispersion binds, as it does a large adsorbed molecule, far too high. Short launches in RPBE start each run, seed its spins, and print the charges of r²SCAN+rVV10's orbitals, which they then hold still. Their energies and forces, of which VASP can warn, aren't used.", "search": "Paths were searched with the potential PET-MAD (PET-MAD-S 1.6, learned from r²SCAN without spin), with D3(BJ) added. From 8 choices of reacting atoms it relaxed 411 poses with the bonds half made, tried to climb from 57 of them to saddles, and drove the bonds from 40 other starts, and found 26 paths, repeats included. The choices were of these sorts: at the grafted Zr, with the molecule's hydrogen going straight to the I; at the grafted Zr, with the molecule's proton passed on by an OH bonded to one Si; at the grafted Zr, with the molecule's proton passed on by an OH bonded to one Si and one Zr. A second learned potential relaxed 200 poses of the adsorbed gas. 7 of the lowest paths were then tried in DFT. The record gives one that runs downhill from the gas if there is one, and otherwise the lowest, preferring those without side reactions. Each saddle has a negative curvature in DFT, and was followed down on both sides. A lower path, or another reaction altogether, may exist. Any barrier between the gas and the path's start wasn't searched for in DFT.", "zero_point_terms": "They are harmonic, from the vibrations of 10 atoms at and around the reacting bonds, with all the others held. Each is for r²SCAN+rVV10's own states, and needn't suit a method whose value is between others. DFT's are from central differences of 0.03 Å, which soften the turning of an X–H, so that a free H₂'s or HF's reads up to about 200i cm⁻¹. "}, "known_errors": ["This sort of step missed our check against measurements. Against 4 measured apparent activation energies, of silanes with silica's OH and of water with Al–CH₃, with zero-point terms added, r²SCAN+rVV10 was off by 0.27 eV on average (31% of their mean size), and too low in 2. On the same structures the error was 0.26 eV (30%) in HSE06-D3(BJ), 0.28 eV (33%) in rev-vdW-DF2, 0.48 eV (56%) in RPBE. Of 5 differences over 0.3 eV between those cases, r²SCAN+rVV10 had the right sign in 3, and was off by 0.45 eV (55%) on average. One reference was measured in supercritical CO₂, and one is our slope through two measured rates. No barrier of a metal precursor, or on a nitride, was checked. As a rough test of energies, one molecule's ligand exchanges in r²SCAN+rVV10 released this share of a whole cycle's measured heat, which includes the film's condensation: 72% for Al₂O₃. These checks, and any counts of repeated searches, are from calculations in our DFT code, another code. On our DFT code's structures for 81 cases, VASP's barriers and energies differed from that code's by a mean 0.016 eV in r²SCAN+rVV10 (1.4% of their mean size), by 0.009 eV or less in HSE06-D3(BJ) and RPBE (under 1%), and by 0.031 eV in rev-vdW-DF2 (3%). In the 38 quickest of 64 cases that were repeated whole, r²SCAN+rVV10's values differed by a median 0.013 eV (1%). But three of those searches ended with another path or site, and had values up to fourfold, or 1.5 eV, apart.", "In 97 random steps of this kind, searched with one potential, a second search with twice the tries found a path more than 0.1 eV lower, or one with no barrier, in 16, where barriers averaged 0.9 eV. Three slower ones hadn't ended, and neither search can find a mechanism that wasn't among its routes.", "In our DFT code, a finer k-mesh moved barriers and reaction energies by under 0.01 eV on average (under 1%), and by 0.17 eV at most.", "Energies are electronic ones, extrapolated to no smearing, with no zero-point, thermal or entropy terms and no spin–orbit coupling. They hold for this slab and coverage, and the slab's size wasn't varied for this case."], "doubts": ["Some of these results are doubtful; see the notes after them."], "reacting_bonds": {"site_and_mechanism": "at the grafted Zr, with the molecule's hydrogen going straight to the I", "bonds_to_form": ["H117–I113", "Zr112–O116"], "bonds_to_break": ["O116–H117"], "bonds_free_to_break_or_stay": ["Zr112–I113"]}, "outcome": "Two saddles were found on the path. The path's largest rise is from the adsorbed complex to the products apart.", "values": [{"quantity": "barrier", "definition": "The energy of saddle 2 less that of the adsorbed complex. It's the path's largest rise from a minimum to a later saddle. The path itself starts 0.45 eV above the latter, and no barrier between those two was calculated. In RPBE, another of the path's saddles or minima gives a larger value, which is the one given.", "eV": {"r²SCAN+rVV10": 0.96, "HSE06-D3(BJ)": 1.04, "rev-vdW-DF2": 0.88, "RPBE": 1.37}, "agreement": "The slab's 3 methods with dispersion span 0.16 eV, or 17% of r²SCAN+rVV10's value.", "zero_point_term_to_add_eV": {"r²SCAN+rVV10": -0.22}}, {"quantity": "saddle's energy from the gas", "definition": "The energy of saddle 2 less that of the reactants apart. It's negative where the saddle lies below the gas's level. In RPBE, another of the path's saddles or minima gives a larger value, which is the one given.", "eV": {"r²SCAN+rVV10": -0.13, "HSE06-D3(BJ)": -0.06, "rev-vdW-DF2": -0.1, "RPBE": 0.64}, "agreement": "The slab's 3 methods with dispersion agree on the sign, and span 0.07 eV, or 54% of r²SCAN+rVV10's value. RPBE, without dispersion, has the opposite sign to r²SCAN+rVV10.", "zero_point_term_to_add_eV": {"r²SCAN+rVV10": -0.11}}, {"quantity": "reverse barrier", "definition": "The energy of saddle 1 less that of intermediate 1. It's the largest such rise on the way back from the path's end. In RPBE, another of the path's saddles or minima gives a larger value, which is the one given.", "eV": {"r²SCAN+rVV10": 0.17, "HSE06-D3(BJ)": 0.18, "rev-vdW-DF2": 0.17, "RPBE": 0.37}, "agreement": "The slab's 3 methods with dispersion span 0.01 eV, or 6% of r²SCAN+rVV10's value.", "zero_point_term_to_add_eV": {"r²SCAN+rVV10": 0.01}}, {"quantity": "largest rise", "definition": "Each method's own largest rise from one state to a later one, between the reactants and the products, among the states that it calculated. In r²SCAN+rVV10 it's from the adsorbed complex to the products apart.", "eV": {"r²SCAN+rVV10": 1.22, "HSE06-D3(BJ)": 1.42, "rev-vdW-DF2": 1.15, "RPBE": 1.37}, "agreement": "The slab's 3 methods with dispersion span 0.27 eV, or 22% of r²SCAN+rVV10's value.", "zero_point_term_to_add_eV": {"r²SCAN+rVV10": -0.23}}, {"quantity": "adsorption energy", "definition": "The energy of the adsorbed complex less that of the reactants apart. It's negative where the gas binds. The value includes a change of the surface's own, in which O104–Zr112 parted. Only places near the reacting sites were searched.", "eV": {"r²SCAN+rVV10": -1.09, "HSE06-D3(BJ)": -1.1, "rev-vdW-DF2": -0.98, "RPBE": -0.72}, "agreement": "The slab's 3 methods with dispersion agree on the sign, and span 0.12 eV, or 11% of r²SCAN+rVV10's value. RPBE, without dispersion, has the same sign as r²SCAN+rVV10.", "zero_point_term_to_add_eV": {"r²SCAN+rVV10": 0.11}}, {"quantity": "reaction energy", "definition": "The energy of the products apart less that of the reactants apart. It's negative where the step releases energy. The surface after was relaxed from this path's end, and may not be in its lowest form.", "eV": {"r²SCAN+rVV10": 0.13, "HSE06-D3(BJ)": 0.32, "rev-vdW-DF2": 0.17, "RPBE": 0.28}, "agreement": "The slab's 3 methods with dispersion agree on the sign, and span 0.19 eV, or 146% of r²SCAN+rVV10's value. RPBE, without dispersion, has the same sign as r²SCAN+rVV10.", "zero_point_term_to_add_eV": {"r²SCAN+rVV10": -0.12}}, {"quantity": "reaction energy before anything leaves", "definition": "The energy of the path's end less that of the reactants apart.", "eV": {"r²SCAN+rVV10": -0.27, "HSE06-D3(BJ)": -0.2, "rev-vdW-DF2": -0.2, "RPBE": 0.27}, "agreement": "The slab's 3 methods with dispersion agree on the sign, and span 0.07 eV, or 26% of r²SCAN+rVV10's value. RPBE, without dispersion, has the opposite sign to r²SCAN+rVV10.", "zero_point_term_to_add_eV": {"r²SCAN+rVV10": -0.1}}, {"quantity": "desorption energy of what leaves", "definition": "The energy of the products apart less that of the path's end. It includes the surface's relaxation afterwards, and no barrier to it was searched for.", "eV": {"r²SCAN+rVV10": 0.41, "HSE06-D3(BJ)": 0.52, "rev-vdW-DF2": 0.37, "RPBE": 0.01}, "agreement": "The slab's 3 methods with dispersion agree on the sign, and span 0.15 eV, or 37% of r²SCAN+rVV10's value.", "zero_point_term_to_add_eV": {"r²SCAN+rVV10": -0.02}}], "rate_constants": {"about": "log₁₀ of rates in s⁻¹ over one saddle at one site, by harmonic transition-state theory. Each takes its method's energies, and r²SCAN+rVV10's quantum vibrations of the atoms that the zero-point terms cover, with those under 50 cm⁻¹ raised to that. The spread is that of the methods with dispersion. It isn't the whole error, since tunnelling, other paths, anharmonic motion and the other atoms' entropy are left out. None is given where a barrier is too low for the theory, or from a molecule that the method binds by under 3kT. They haven't been checked against measurements, and aren't rates of growth or etching.", "tables": [{"of": "From the adsorbed complex over saddle 2. The molecule can desorb instead, so this doesn't rank gases by how readily they react. In RPBE another saddle or minimum gives a larger rise, so there the step is probably slower. The products lie above this saddle, so the whole step can be far slower.", "rates": [{"celsius": 100, "log10_per_second": {"r²SCAN+rVV10": 3.9, "HSE06-D3(BJ)": 2.8, "rev-vdW-DF2": 4.9, "RPBE": 4.9}, "spread_in_decades": 2.1}, {"celsius": 200, "log10_per_second": {"r²SCAN+rVV10": 6.2, "HSE06-D3(BJ)": 5.4, "rev-vdW-DF2": 7.0, "RPBE": 7.0}, "spread_in_decades": 1.6}, {"celsius": 300, "log10_per_second": {"r²SCAN+rVV10": 7.8, "HSE06-D3(BJ)": 7.1, "rev-vdW-DF2": 8.4, "RPBE": 8.4}, "spread_in_decades": 1.3}, {"celsius": 400, "log10_per_second": {"r²SCAN+rVV10": 8.9, "HSE06-D3(BJ)": 8.3, "rev-vdW-DF2": 9.4, "RPBE": 9.4}, "spread_in_decades": 1.1}]}, {"of": "Backwards from intermediate 1 over saddle 1. The molecule can desorb instead, so this doesn't rank gases by how readily they react. In RPBE another saddle or minimum gives a larger rise, so there the step is probably slower.", "rates": [{"celsius": 100, "log10_per_second": {"r²SCAN+rVV10": 9.8, "HSE06-D3(BJ)": 9.6, "rev-vdW-DF2": 9.7, "RPBE": null}, "spread_in_decades": 0.2}, {"celsius": 200, "log10_per_second": {"r²SCAN+rVV10": 10.3, "HSE06-D3(BJ)": 10.2, "rev-vdW-DF2": 10.2, "RPBE": null}, "spread_in_decades": 0.1}, {"celsius": 300, "log10_per_second": {"r²SCAN+rVV10": 10.6, "HSE06-D3(BJ)": 10.5, "rev-vdW-DF2": 10.6, "RPBE": null}, "spread_in_decades": 0.1}, {"celsius": 400, "log10_per_second": {"r²SCAN+rVV10": 10.9, "HSE06-D3(BJ)": 10.8, "rev-vdW-DF2": 10.8, "RPBE": null}, "spread_in_decades": 0.1}]}]}, "notes": ["A separate search over sites and conformers found no product of this equation alone that lies more than 0.05 eV below this path's.", "HSE06-D3(BJ)'s exact exchange is on VASP's coarser grid (PRECFOCK = Fast). "], "states": {"about": "All of these are r²SCAN+rVV10's, unless a key names another method. An atom's number is its place in the cell, and a bonded neighbour is any atom within about 1.3 times the sum of the covalent radii, which at a saddle can be a mere contact. Energies count from the surface before the step, with any arriving gas far away. An imaginary wavenumber is from DFT's curvature along a direction that the optimiser's model gave, so its size is roughly a lower limit. Stiff vibrations are the harmonic ones above 1300 cm⁻¹, of the atoms around the reacting bonds alone. A slab's gap and edges are those of the whole thin slab at its k-points, surface states and underside included, so they aren't the material's own. Where a molecule has no bound empty level, its LUMO is a state of its box. The dipole is the whole cell's, and is positive where its positive end is on top. Bader's charges are from VASP's smooth valence density, in basins that critic2 found, and in tests lay up to 0.23 e from those of our DFT code (about 6% of Si's, and 10% of H's). ", "in_order": [{"state": "the surface before the step", "is": "a minimum", "lengths_Å": {"Zr112–I113": 2.76}, "stiff_vibrations_per_cm": [3520], "bonded_neighbours_Å": {"Zr112": "O98 1.93, O104 2.40, I115 2.73, I113 2.76, I114 2.80", "I113": "Zr112 2.76"}, "bader_charges_e": {"Zr112": 2.24, "I113": -0.52}, "gap_eV": {"r²SCAN+rVV10": 3.01, "HSE06-D3(BJ)": 3.68}, "band_edges_from_the_vacuum_eV": {"r²SCAN+rVV10": {"highest_filled": -6.88, "lowest_empty": -3.87}, "HSE06-D3(BJ)": {"highest_filled": -7.29, "lowest_empty": -3.61}}, "dipole_e_Å": -0.4}, {"state": "the arriving gas", "is": "a molecule of H₂O", "lengths_Å": {"O116–H117": 0.96}, "stiff_vibrations_per_cm": [1629, 3778, 3882], "bonded_neighbours_Å": {"O116": "H117 0.96, H118 0.96", "H117": "O116 0.96"}, "bader_charges_e": {"O116": -1.25, "H117": 0.62}, "homo_lumo_gap_eV": {"r²SCAN+rVV10": 7.19, "HSE06-D3(BJ)": 7.95}}, {"state": "the adsorbed complex", "is": "a minimum off the path, the lowest that was found with the gas whole, which may lie at another site", "energy_eV": -1.09, "lengths_Å": {"O116–H117": 0.99, "O116–Zr112": 2.26, "H117–O105": 1.79}, "stiff_vibrations_per_cm": [1655, 3341, 3378, 3766], "bonded_neighbours_Å": {"O105": "H109 0.97, Si82 1.64", "Zr112": "O98 1.91, O116 2.26, I113 2.75, I115 2.78, I114 2.81", "O116": "H117 0.99, H118 0.99, Zr112 2.26", "H117": "O116 0.99"}, "bader_charges_e": {"O105": -1.48, "Zr112": 2.28, "O116": -1.34, "H117": 0.69, "sum over the atoms from the gas": 0.02}, "gap_eV": {"r²SCAN+rVV10": 3.06, "HSE06-D3(BJ)": 3.72}, "dipole_e_Å": -0.3, "other_bonds_since_the_reactants": "O104–Zr112 parted"}, {"state": "the path's start", "is": "a minimum", "energy_eV": -0.64, "lengths_Å": {"H117–I113": 2.87, "Zr112–O116": 2.3, "O116–H117": 0.97, "Zr112–I113": 2.89}}, {"state": "saddle 1", "is": "a saddle", "energy_eV": -0.28, "lengths_Å": {"H117–I113": 2.24, "Zr112–O116": 2.21, "O116–H117": 1.01, "Zr112–I113": 3.86}, "angles_deg": {"O116–H117–I113": 151, "Zr112–I113–H117": 44, "H117–O116–Zr112": 109, "I113–Zr112–O116": 55}, "stiff_vibrations_per_cm": [1520, 2843, 3464, 3756], "bonded_neighbours_Å": {"Zr112": "O98 1.96, O116 2.21, O104 2.35, O105 2.36, I114 2.81, I115 2.83", "I113": "none", "O116": "H118 0.97, H117 1.01, Zr112 2.21", "H117": "O116 1.01"}, "bader_charges_e": {"Zr112": 2.46, "I113": -0.65, "O116": -1.36, "H117": 0.65}, "gap_eV": {"r²SCAN+rVV10": 2.59, "HSE06-D3(BJ)": 3.3}, "dipole_e_Å": -0.37, "other_bonds_since_the_reactants": "O105–Zr112 formed"}, {"state": "intermediate 1", "is": "a minimum", "energy_eV": -0.45, "lengths_Å": {"H117–I113": 2.15, "Zr112–O116": 2.15, "O116–H117": 1.05, "Zr112–I113": 4.78}, "stiff_vibrations_per_cm": [1541, 2281, 3649, 3734], "bonded_neighbours_Å": {"Zr112": "O98 1.95, O116 2.15, O105 2.35, O104 2.42, O78 2.72, I114 2.79, I115 2.84", "I113": "none", "O116": "H118 0.97, H117 1.05, Zr112 2.15", "H117": "O116 1.05"}, "bader_charges_e": {"Zr112": 2.46, "I113": -0.66, "O116": -1.34, "H117": 0.6}, "gap_eV": {"r²SCAN+rVV10": 2.47, "HSE06-D3(BJ)": 3.19}, "dipole_e_Å": -0.48, "other_bonds_since_the_reactants": "O78–Zr112 and O105–Zr112 formed"}, {"state": "saddle 2", "is": "a saddle", "energy_eV": -0.13, "lengths_Å": {"H117–I113": 1.62, "Zr112–O116": 1.91, "O116–H117": 2.76, "Zr112–I113": 5.35}, "angles_deg": {"O116–H117–I113": 119, "Zr112–I113–H117": 26, "H117–O116–Zr112": 114, "I113–Zr112–O116": 30}, "stiff_vibrations_per_cm": [2305, 3781, 3864], "bonded_neighbours_Å": {"Zr112": "O116 1.91, O98 1.96, O104 2.52, O105 2.57, I115 2.81, I114 2.87", "I113": "H117 1.62", "O116": "H118 0.96, Zr112 1.91", "H117": "I113 1.62"}, "bader_charges_e": {"Zr112": 2.46, "I113": 0.06, "O116": -1.27, "H117": -0.01}, "gap_eV": {"r²SCAN+rVV10": 3.52, "HSE06-D3(BJ)": 4.25}, "dipole_e_Å": -0.24, "other_bonds_since_the_reactants": "O105–Zr112 formed"}, {"state": "the path's end", "is": "a minimum", "energy_eV": -0.27, "lengths_Å": {"H117–I113": 1.63, "Zr112–O116": 1.91, "O116–H117": 5.86, "Zr112–I113": 5.55}, "stiff_vibrations_per_cm": [2236, 3794, 3874], "bonded_neighbours_Å": {"Zr112": "O116 1.91, O98 1.98, O104 2.48, O105 2.50, I115 2.84, I114 2.85", "I113": "H117 1.63", "O116": "H118 0.96, Zr112 1.91", "H117": "I113 1.63"}, "bader_charges_e": {"Zr112": 2.47, "I113": 0.02, "O116": -1.26, "H117": 0.01}, "gap_eV": {"r²SCAN+rVV10": 3.52, "HSE06-D3(BJ)": 4.26}, "dipole_e_Å": -0.33, "other_bonds_since_the_reactants": "O105–Zr112 formed"}, {"state": "the surface after the step", "is": "a minimum", "lengths_Å": {"Zr112–O116": 1.9}, "stiff_vibrations_per_cm": [3736, 3887], "bonded_neighbours_Å": {"Zr112": "O116 1.90, O98 1.98, O105 2.47, O104 2.50, I114 2.83, I115 2.89", "O116": "H118 0.96, Zr112 1.90"}, "bader_charges_e": {"Zr112": 2.47, "O116": -1.25}, "gap_eV": {"r²SCAN+rVV10": 3.5, "HSE06-D3(BJ)": 4.25}, "band_edges_from_the_vacuum_eV": {"r²SCAN+rVV10": {"highest_filled": -6.37, "lowest_empty": -2.87}, "HSE06-D3(BJ)": {"highest_filled": -6.82, "lowest_empty": -2.57}}, "dipole_e_Å": -0.38, "other_bonds_since_the_reactants": "O105–Zr112 formed"}, {"state": "the leaving gas", "is": "a molecule of HI", "lengths_Å": {"H117–I113": 1.61}, "stiff_vibrations_per_cm": [2342], "bonded_neighbours_Å": {"I113": "H117 1.61", "H117": "I113 1.61"}, "bader_charges_e": {"I113": 0.04, "H117": -0.04}, "homo_lumo_gap_eV": {"r²SCAN+rVV10": 5.62, "HSE06-D3(BJ)": 6.2}}]}, "structures": {"about": "Positions in Å of the reacting groups and the atoms that hold them, with the vacuum along +z. The slab is periodic in its plane, so two bonded atoms may be printed a cell apart. The minima and saddles are r²SCAN+rVV10's.", "the path's start": "O98 1.65 11.35 13.78; O104 4.63 11.30 14.08; O105 1.06 14.79 14.23; Zr112 2.67 11.63 15.41; I113 2.55 8.80 15.97; I114 4.00 14.13 15.75; I115 0.52 12.28 17.01; O116 4.19 11.26 17.10; H117 4.14 10.48 17.67; H118 4.59 12.02 17.54", "saddle 1": "O98 1.58 11.54 13.65; O104 4.49 11.66 14.23; O105 1.23 14.45 14.03; Zr112 2.50 12.69 14.95; I113 2.84 8.94 15.84; I114 4.19 14.86 15.47; I115 0.25 12.87 16.67; O116 3.43 11.90 16.79; H117 3.30 10.90 16.83; H118 3.17 12.30 17.63", "saddle 2": "O98 1.53 11.41 13.65; O104 4.49 11.73 14.23; O105 1.37 14.51 14.15; Zr112 2.26 12.34 15.21; I113 2.57 7.10 16.20; I114 3.81 14.48 16.33; I115 -0.19 12.65 16.55; O116 2.82 10.89 16.32; H117 1.96 8.41 15.48; H118 2.76 10.57 17.22", "the path's end": "O98 1.57 11.44 13.68; O104 4.52 11.71 14.23; O105 1.24 14.47 14.10; Zr112 2.35 12.49 15.15; I113 3.02 5.14 15.75; I114 4.01 14.66 15.96; I115 -0.03 12.91 16.65; O116 2.91 11.15 16.40; H117 1.55 5.57 15.20; H118 2.68 10.84 17.28"}, "notes_on_the_results": {"doubts": ["The path's start lies 0.45 eV above the adsorbed complex. No path up to it was converged, so a higher saddle may lie there. Or a much easier way may start from that complex.", "At saddle 2 none of the step's own bonds is clearly forming or breaking: each is either well beyond a bond's length or little changed by the unstable mode, in which H117 moves most. So it's either a very loose saddle or that of another motion on the way, such as a group's turning. Values that rest on it are this path's, and a better path may lie lower."]}, "run_times": ["search for the lowest product with the learned potential PET-MAD and D3(BJ), 2 runs (117 to 118 atoms): 355 to 403 s each on 16 vCPUs (AMD EPYC).", "first guesses at the step's saddles with the learned potential PET-MAD and D3(BJ), 3 runs (117 to 118 atoms): 224 to 537 s each on 16 vCPUs (AMD EPYC, Intel Xeon).", "relaxations with a learned potential, and not DFT, 3 runs (115 to 118 atoms): 28 to 43 s each on one shared H100.", "checks of the proposed structures with the learned potential PET-MAD and D3(BJ), 3 runs (117 to 118 atoms): 32 to 64 s each on 8 vCPUs (AMD EPYC, Intel Xeon).", "search for the step's paths with the learned potential PET-MAD and D3(BJ) (118 atoms): 10,985 s on 16 vCPUs (AMD EPYC).", "single points of a molecule or a capped cluster in HSE06-D3(BJ), ωB97M-V, r²SCAN+rVV10, in a triple-zeta basis, in PySCF (3 atoms): 15 s on 8 vCPUs (AMD EPYC)."]}